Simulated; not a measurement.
{"formula": "GaAs", "crystal": "GaAs", "space_group": "F-43m", "property": "how much a point defect lowers the lattice thermal conductivity", "of": {"defect": "Ca on Ga's site", "site": "4a (0, 0, 0)", "charge": 1, "unpaired_electrons": 0, "masses_amu": {"Ca": 40.1, "Ga": 69.7}, "1e20_per_cm3_as_percent_of_the_atoms": 0.23}, "method": {"programs": "VASP 6.6.1, with our own scripts for the relaxations and force constants", "steps": ["The defect's spin and starting structure were taken from a separate search of ours in VASP, among several structures.", "The aim was to relax it in r²SCAN in supercells of 64 and 216 sites, and in HSE06 and PBEsol in 64, in a uniform background charge, and to take its force constants from moving the nearby atoms by ±0.02 Å, for its scattering of phonons. The runs have a cutoff of 420 eV and one k-point, away from Γ, but for r²SCAN's relaxation in the small supercell, which has 4 symmetric ones."], "sites_in_the_supercells": {"small": 64, "large": 216}}, "no_result": "Relaxed in r²SCAN, in the small supercell with 4 symmetric k-points, its highest filled level lies only 0.08 eV below the lowest empty one of that spin. Its vibrations would then mix those levels, which force constants don't describe.", "structure": {"host": {"cell_in_Å": {"r²SCAN": {"a": 5.672}, "HSE06": {"a": 5.667}, "PBEsol": {"a": 5.683}}, "sites_in_r²SCAN": [["Ga", "4a", 0.0, 0.0, 0.0], ["As", "4c", 0.25, 0.25, 0.25]], "starting_structure": "a measured one from the Crystallography Open Database"}}, "notes": ["VASP prints its BRMIX warning once in a charged cell's first, rough run, since that starts from neutral atoms' density. That one is harmless."], "run_times": ["r²SCAN relaxation in VASP (64 atoms): 669 s on 32 vCPUs (AMD EPYC)."]}